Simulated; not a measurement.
{"film": "amorphous In–Zn oxide (In:Zn = 5:1)", "defect": "two H in an oxygen vacancy", "method": "Plane-wave PAW DFT in VASP 6.6.1, with the potentials In_d, Ga_d_GW, Zn, O and H, at 450 eV, in a periodic amorphous cell of about 72 metal atoms, made self-consistent at the one k-point (¼, ¼, ¼). Each run begins with a rough one in PBEsol, which in a charged cell gives a BRMIX warning, as it starts from neutral atoms. Every run is a single point at a structure that r²SCAN relaxed in our DFT code, in a cell that a learned potential had quenched. A defect's structure is a minimum from a search about one site. It needn't be the lowest there, nor its charge the stable one. The cell has one defect for about 100 O, and a uniform background cancels any charge. Its O are matched to the perfect film's by the least movement, which also names any vacant site, and a distance from the defect is from the nearest of that site and its H. r²SCAN and LAK are meta-GGAs, and HSE06 is a screened hybrid. A shift is a core electron's binding energy, as XPS sees it, less its element's mean in the perfect cell. An initial-state shift has no hole, and is that of the depth of r²SCAN's 1s level, for the metals too. A shift with the hole comes from the cost in total energy of taking an electron from one atom's O 1s, In 3d, Ga 2p or Zn 2p shell and out of the cell, while the valence electrons relax, without spin, and the atoms and the other core electrons are held. That cost less the 1s level's depth is set against its mean over eight O, or two atoms of that metal, drawn at random from the perfect cell, and the difference is added to the initial-state shift. A defect's cell is aligned with the perfect one on the levels of the half of the atoms that lie furthest from the defect. The atoms described are any hydroxyl's O, the nearest metal to any H on metal and, where electrons are trapped, the nearby metal or pair of metals whose spheres gain most s electrons in r²SCAN. Beside an H, those must also match the metals that hold the electrons in our DFT code. If that leaves no O or no metal, the most changed one is added, which is that within 4 Å whose 1s level the defect moves most, up or down. In, Ga and Zn count as bonded to O within 2.65, 2.35 and 2.5 Å, and to H within 2.45, 2.2 and 2.25, and H to O within 1.3.", "film's_making": "The film is modelled by 7 cubic, periodic and stoichiometric cells of 174 atoms, with no surface and no hydrogen of their own. A learned potential cooled each from a melt, at 30 K/ps from 1,900 to 700 K, at no pressure. Most compositions were cooled more slowly, but those like this one then tend to crystallise. 1 more of this film's cells was dropped for beginning to crystallise. r²SCAN relaxed the cells to zero pressure, though a cube keeps a shear stress of about 1 GPa, and aged them: it put a vacancy (neutral, and +2) or a proton at each O, or a hydride beside each metal atom, relaxed, undid that and relaxed again, and kept any form that was over 0.04 eV lower with no O–O or metal–metal bond. A wider search can still find lower ones. A sputtered or ALD film isn't made so, and its structure may differ.", "known_errors": "An initial-state shift can have the wrong sign beside a defect: in our first 450 or so defects, r²SCAN's hole added 0.4 to 1.0 eV at a hydroxyl, and took 0.3 to 1.0 eV from a metal with trapped electrons, 0.2 ± 0.1 from a hydride's metal and 0.1 ± 0.2 from an O beside a vacancy. Beside a charged defect that was alone, with no free carriers, the shifts would be roughly 0.2 eV higher for each positive charge and lower for each negative one, which can be 100% of them, and that isn't added. The few drawn atoms leave the zero of the shifts with a hole unsure by about 0.04 eV, or 8% of a shift of 0.5 eV. In five defects' cells, a cutoff of 600 eV or four k-points moved r²SCAN's shifts by at most 0.01 eV, or 2% of their mean size. Between gases, such shifts were within about 5% of those of PySCF with all electrons, though each metal had only two or three gases. No larger cell was tried, and no second code has repeated a film.", "lab_check": "Against hydroxyls' measured O 1s shifts in eight crystalline hydroxides and oxyhydroxides, r²SCAN's were 14% (0.16 eV) off on average, mostly too small, which passes our bar of 25%. LAK's and HSE06's were 12% off. In amorphous InGaZnO₄, ZnGa₂O₄ and ZnAl₂O₄, seven separations of O 1s from a metal's line, less the same in that metal's own oxide, were 92% (0.23 eV) off in r²SCAN, which misses that bar, though the sources themselves scatter by 0.1 to 0.3 eV. The shifts of metal–metal bonds in GaSe and InSe had the right sign and were 33% too small, but are too few for a test. No shift at a vacancy or a hydride was checked.", "series": "XPS shifts: pairs of H in oxygen vacancies in amorphous In–Zn oxide (In:Zn = 5:1)", "cell": {"name": "cell 6, site 100", "atoms_with_no_defect": "In60 Zn12 O102", "side_Å": 13.24, "film's_density_g/cm³": 6.63}, "charge": "0", "hydrogen_is": "two H on metals", "metals_about_the_vacant_site_in_the_perfect_film": "In2Zn", "atoms_within_4_Å_of_the_defect_or_described_below,_by_their_numbers_in_this_cell,_xyz_in_Å": "the vacant site: -0.35 2.62 -0.80; H 173: 0.00 0.00 0.00; H 174: 0.05 2.57 -1.14; Zn 69: -0.23 1.79 -2.57; In 9: 1.58 0.22 0.82; In 8: 1.43 3.87 -0.98; In 13: -1.70 -0.83 -0.76; In 38: -2.85 2.78 -0.67; O 153: -0.48 -0.19 -2.46; O 145: -2.08 2.71 -2.73; Zn 65: -1.11 3.82 1.51; O 86: 0.64 4.45 0.96; O 156: 0.25 0.29 2.75; O 96: -2.00 -1.47 1.26; O 137: 2.31 2.17 0.56; O 168: 0.00 5.43 -1.49; O 77: 2.26 0.89 -1.94; O 105: 2.38 -1.55 -0.78; Zn 60: 1.50 -0.82 -2.43; O 89: -2.35 2.25 1.41; O 171: -0.74 -2.90 -0.76; O 129: -2.49 4.66 0.13; O 102: 0.70 2.29 -4.21; O 88: 3.10 3.54 -2.19; O 122: -3.12 0.73 -1.19; O 146: 2.39 -1.19 2.10; In 7: 1.34 -3.23 -0.23; O 123: 0.44 -3.30 1.73; In 16: 0.69 -1.71 3.29; In 47: -1.58 1.14 3.23; In 50: 2.80 1.73 -3.75; In 35: 1.84 3.36 2.34", "about_this_form": ["The film doesn't go back once this defect is undone, so its changes include a lasting rearrangement."], "atoms": [{"line": "O 1s of atom 122", "is": "the most changed O within 4 Å", "neighbours_(and_how_many_O_each_metal_has)": "In at 2.13 Å (5 O), In at 2.16 Å (5 O), In at 2.20 Å (6 O), In at 2.42 Å (6 O)", "from_the_defect_Å": 3.38, "in_the_perfect_film": "In at 2.09 Å (5 O), In at 2.09 Å (6 O), In at 2.11 Å (6 O)", "moved_from_there_Å": 0.34, "initial-state_shift_in_r²SCAN_eV": -0.02, "of_which_the_change_from_the_perfect_film_eV": 0.48, "shift_with_the_hole_eV": {"r²SCAN": -0.1, "LAK": -0.1, "HSE06": -0.1}}, {"line": "In 3d of atom 9", "is": "the nearest metal to an H on metal", "neighbours": "O at 2.07, 2.10, 2.34 and 2.52 Å; H at 1.80 Å; nearest metal In at 3.25 Å", "from_the_defect_Å": 1.8, "in_the_perfect_film": "O at 2.10, 2.10, 2.11, 2.28 and 2.36 Å; nearest metal Zn at 3.15 Å", "moved_from_there_Å": 0.33, "initial-state_shift_in_r²SCAN_eV": 0.45, "of_which_the_change_from_the_perfect_film_eV": 0.09, "shift_with_the_hole_eV": {"r²SCAN": 0.12, "LAK": 0.12, "HSE06": 0.12}}, {"line": "Zn 2p of atom 69", "is": "the nearest metal to an H on metal", "neighbours": "O at 1.95, 2.00 and 2.07 Å; H at 1.65 Å; nearest metal In at 3.10 Å", "from_the_defect_Å": 1.65, "in_the_perfect_film": "O at 1.90, 1.97, 2.00 and 2.11 Å; nearest metal In at 3.00 Å", "moved_from_there_Å": 0.2, "initial-state_shift_in_r²SCAN_eV": 0.56, "of_which_the_change_from_the_perfect_film_eV": 0.64, "shift_with_the_hole_eV": {"r²SCAN": 0.25, "LAK": 0.25, "HSE06": 0.24}}], "other_atoms_within_4_Å": {"columns": "the atom (and its neighbours), its distance from the defect in Å, its initial-state shift in r²SCAN, and the change in that from the perfect film, in eV", "rows": ["In 8 (5 O and 1 H, was 6 O) 1.90 0.26 0.19", "In 13 (5 O and 1 H, was 6 O) 2.04 0.05 0.16", "In 38 (5 O, was 6 O) 2.51 0.21 0.67", "O 153 (InZn3) 2.51 0.26 0.02", "O 145 (In3Zn) 2.59 0.33 0.09", "Zn 65 (5 O, was 4 O) 2.72 -0.04 0.07", "O 86 (In3Zn) 2.72 0.03 0.00", "O 156 (In4) 2.78 -0.19 -0.16", "O 96 (In3, was In4) 2.78 -0.36 -0.12", "O 137 (In4) 2.86 0.03 0.00", "O 168 (In3, was In4) 2.88 -0.37 -0.11", "O 77 (In2Zn, was In3Zn) 2.89 -0.60 -0.42", "O 105 (In3Zn) 2.95 0.21 -0.38", "Zn 60 (4 O) 2.97 -0.14 -0.34", "O 89 (In3Zn) 3.01 -0.11 0.36", "O 171 (In4) 3.08 0.03 0.21", "O 129 (In2Zn2) 3.10 0.00 0.27", "O 102 (In3Zn) 3.16 -0.08 -0.39", "O 88 (In4) 3.37 -0.24 -0.17", "O 146 (In3) 3.40 -0.59 -0.10", "In 7 (5 O) 3.51 0.15 0.14", "O 123 (In4) 3.75 0.14 0.19", "In 16 (6 O) 3.77 -0.14 -0.20", "In 47 (6 O) 3.77 -0.24 -0.06", "In 50 (6 O) 3.89 -0.56 -0.14", "In 35 (5 O) 3.90 -0.03 0.10"]}, "initial-state_shifts_in_r²SCAN_of_the_cell's_101_O": {"mean_change_from_the_perfect_film_of_the_17_within_4_Å_eV": -0.01, "greatest_eV": {"here": 0.72, "at_the_same_sites_in_the_perfect_film": 0.65}, "number_over_+0.8_eV": {"here": 0, "at_the_same_sites_in_the_perfect_film": 0}}, "mean_seconds_for_one_hole_on_16_vCPUs,_with_the_last_two_starting_from_r²SCAN's_orbitals": {"the start in PBEsol": 235, "r²SCAN": 361, "LAK": 503, "HSE06": 2389}, "run_times": ["r²SCAN ground state, with core levels and field gradients, in VASP, 2 runs (174 to 175 atoms): 650 to 717 s each on 16 vCPUs (AMD EPYC).", "single points with a core hole in r²SCAN, then LAK, then HSE06, in VASP, 3 runs (175 atoms): 2,851 to 4,432 s each on 16 vCPUs (AMD EPYC, Intel Xeon).", "LAK ground state, with core levels and field gradients, in VASP (175 atoms): 1,135 s on 16 vCPUs (Intel Xeon).", "HSE06 ground state, with core levels and field gradients, in VASP (175 atoms): 2,888 s on 16 vCPUs (Intel Xeon)."]}